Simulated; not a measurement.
{"formula": "CsLiZrSe3", "space_group": "P2_1/m", "property": "relaxed structure and formation energy", "method": {"name": "r²SCAN+rVV10", "program": "dft"}, "notes": ["A learned potential took the relaxation's first steps, and DFT finished it. No distortion of lower symmetry was looked for, except any that an order of spins or orbitals brings, so the crystal may be unstable against one.", "The hull is built from a list of measured and predicted phases of these elements, in the same method. Most of those were relaxed by a learned potential and then loosely by DFT, which in a few left the potential's cell as it was.", "In our tests the cohesive energies of 22 transition metals missed by 0.4 eV per atom on average, and a compound carries its elements' errors in proportion.", "A label such as Se1 counts that element's sites, in the structure's order.", "The formation energy is relative to bcc Cs, bcc Li, ω-Zr (lower in r²SCAN+rVV10 than its usual form) and trigonal Se.", "The gap in r²SCAN+rVV10 is typically 20 to 30% too narrow, by our tests."], "values": {"formation_energy_eV_per_atom": -1.59, "energy_above_hull_meV_per_atom": 7, "cohesive_energy_eV_per_atom": 4.34, "band_gap_eV": 1.36, "gap_is_direct": false, "least_direct_gap_eV": 1.37, "density_g_per_cm3": 4.55, "volume_Å3_per_atom": 28.44, "magnetic_order": "none", "dimensions_of_bonding": 3, "is_polar": false, "nearest_neighbours_Å": {"Li–Se": 2.49, "Zr–Se": 2.6, "Cs–Se": 3.56}, "neighbours": {"Cs": "7 Se at 3.56 to 3.69 Å", "Li": "4 Se (2 at 2.49, 1 at 2.51 and 1 at 2.57 Å) [LiSe₄ tetrahedron, angles 105 to 116°]", "Zr": "6 Se at 2.60 to 2.76 Å [ZrSe₆ octahedron, angles 84 to 96°]", "Se1": "1 Li at 2.51 Å, 2 Zr at 2.71 Å and 3 Cs (1 at 3.68 and 2 at 3.69 Å)", "Se2": "3 Zr (2 at 2.74 and 1 at 2.76 Å) and 2 Cs at 3.56 Å", "Se3": "3 Li (2 at 2.49 and 1 at 2.57 Å), 1 Zr at 2.60 Å and 2 Cs at 3.63 Å"}, "shortest_distances_of_other_pairs_Å": {"Li–Li": 2.83, "Li–Zr": 3.29}, "lowest_mixture_of_other_formulas": [{"formula": "Cs2ZrSe3", "space_group": "Cmcm", "share_of_atoms": 0.5, "formation_energy_eV_per_atom": -1.641, "structure_is_from": "the Materials Project"}, {"formula": "Li2ZrSe3", "space_group": "C2/m", "share_of_atoms": 0.5, "formation_energy_eV_per_atom": -1.54, "structure_is_by_analogy": true}], "energy_above_that_mixture_meV_per_atom": 0}, "structure": {"cell": {"a": 9.259, "b": 4.002, "c": 9.957, "beta": 112.36}, "sites": [["Cs", "2e", 0.2284, 0.25, 0.265], ["Li", "2e", 0.0753, 0.25, 0.6034], ["Zr", "2e", 0.6806, 0.25, 0.1532], ["Se", "2e", 0.1333, 0.25, 0.871], ["Se", "2e", 0.5255, 0.25, 0.8549], ["Se", "2e", 0.7848, 0.25, 0.4356]], "relaxed_in": "r²SCAN+rVV10", "before_relaxation": {"source": "a calculated one from the Alexandria database", "space_group": "P2_1/m", "cell": {"a": 9.467, "b": 4.045, "c": 10.117, "beta": 113.01}, "sites": [["Cs", "2e", 0.2242, 0.25, 0.261], ["Li", "2e", 0.0775, 0.25, 0.6033], ["Zr", "2e", 0.6782, 0.25, 0.1557], ["Se", "2e", 0.1389, 0.25, 0.8691], ["Se", "2e", 0.5258, 0.25, 0.856], ["Se", "2e", 0.786, 0.25, 0.437]]}}, "notes_on_the_results": {"notes": ["Through its 4 Se, Li shares edges with 2 Li and 2 Zr, and corners with 2 Li (Li–Se–Li 107°) and 1 Zr. Through its 6 Se, Zr shares edges with 2 Li and 4 Zr, and a corner with 1 Li. That count leaves out Cs.", "The crystal lies 7 meV per atom above another structure of this formula, one from OQMD in space group Cmcm. That structure has a formation energy of −1.597 eV per atom and 27.0 Å³ per atom, and is listed with 12 atoms in its primitive cell. On its own mesh of k-points, that structure's gap is 1.3 eV in r²SCAN+rVV10.", "No moments survive from a start with parallel spins.", "The band gap is indirect, from Γ to the zone-boundary point k = (0, 0, 0.5). The least direct gap lies at Γ. Here k is in the reciprocal axes of the conventional cell."], "on_the_method": {"known_error": "On compounds with a large volume per atom in our tests, it missed measured formation enthalpies by 0.06 eV per atom and volumes by 1.7% on average. Its competing phases and elements may have used any of our builds. Put on one zero, their energies agreed within 0.13 meV per atom in nine of ten, but about one magnetic run in fifty ended in another state."}}, "run_times": {"relaxation_and_ground_state": ["The learned potential PET-MAD, first guess at the structure, which DFT may not use (12 atoms): 12 s on 4 vCPUs (AMD EPYC).", "r²SCAN+rVV10 single point (12 atoms, 32 k-points, spin-polarised): 25 s on 4 vCPUs (Intel Xeon).", "r²SCAN+rVV10 single point (12 atoms, 120 k-points): 8 s on 16 vCPUs (AMD EPYC).", "r²SCAN+rVV10 relaxation (12 atoms, 32 k-points, 7 steps): 11 s on 16 vCPUs (AMD EPYC).", "r²SCAN+rVV10 single point with band energies (12 atoms, 32 k-points, bands at 85 k-points): 8 s on 16 vCPUs (AMD EPYC).", "r²SCAN+rVV10 single point with band energies (12 atoms, 32 k-points, bands at 25 k-points): 24 s on 4 vCPUs (Intel Xeon).", "Together these used 11 vCPU-minutes."]}}